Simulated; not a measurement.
{"formula": "WSe2", "space_group": "P6_3/mmc", "property": "point defect", "of": {"defect": "Nb on W's site"}, "method": {"name": "r²SCAN+rVV10 supercell at one k-point, searched from several starting structures in PBEsol, corrected for its size, and set against HSE06's band edges, with the energies of the states that are stable or nearly so from a larger supercell of 114 atoms", "program": "VASP 6.6.1, with our DFT code for the band edges and the permittivity, and pydefect 0.10.1 for the correction", "known_error": "Twenty-four acceptors' levels were 0.26 eV from measured ones on average, and mostly too deep; formation energies were 0.5 eV off for Schottky and Frenkel pairs, nearly all in halides, and a like calculation of neutral oxygen vacancies was 0.8 eV off; those tests had no larger supercell, with which 21 acceptors' error fell from 0.22 to 0.16 eV."}, "notes": ["Charges from +1 to −1 were calculated, in a supercell of 54 atoms whose images lie 9.9 Å apart. There, at one mean-value k-point, away from Γ, VASP relaxed ten defect structures with PBEsol, and then, with r²SCAN+rVV10, the best at each charge that the defect held. A relaxation stops, often at its first step in the second functional, once it is predicted to gain under 4 meV more in the first or 8 meV in the second, and that gain is counted. One that runs out of steps may have up to 50 meV left. The size correction (after Kumagai and Oba) uses a static permittivity of 6.4 to 14.6 by axis.", "Where Nb has a partly filled d or f shell, its levels are less sure, since r²SCAN misplaces such a shell.", "Only the nearest neighbours are listed, so longer bonds may be left out.", "The remaining notes are on the crystal's structure and ground state.", "The gap in r²SCAN+rVV10 is typically 20 to 30% too narrow, by our tests."], "caution": "Some of these results are doubtful; see the notes after them.", "structure": {"cell": {"a": 3.3, "c": 13.149}, "sites": [["W", "2c", "1/3", "2/3", 0.25], ["Se", "4f", "1/3", "2/3", 0.6233]], "relaxed_in": "r²SCAN+rVV10", "starting_structure": "a measured one from the Crystallography Open Database"}, "values": {"host_band_gap_eV": 1.5, "stable_charges": [0, -1], "transition_levels": [{"charges": "0/-1", "above_valence_band_eV": 0.09, "below_conduction_band_eV": 1.41, "kind": "shallow acceptor"}], "formation_energy_with_fermi_level_at_valence_band_top_eV": {"0": 0.31, "-1": 0.4}, "formation_energy_with_fermi_level_in_mid_gap_eV": -0.35, "growth_for_these_energies": {"favours_the_defect": "most", "chemical_potentials_from_elements_at_0_K_eV": {"Nb": -1.6, "W": -0.41}, "in_equilibrium_with": ["solid NbSe₂ from the Materials Project"]}}, "ground_state": {"method": "r²SCAN+rVV10", "program": "our DFT code", "energy_above_hull_meV_per_atom": 0, "magnetic_order": "none"}, "notes_on_the_results": {"notes": ["Aligned by the mean electrostatic potential, HSE06's valence-band top lies 0.18 eV below r²SCAN+rVV10's, and its conduction-band bottom 0.20 eV above r²SCAN+rVV10's, whose gap is 1.12 eV with the supercell's settings. These values leave out spin–orbit coupling, which narrows the ground state's gap by 0.08 eV. Unless it is said below, a deep level stays put while those edges move, so its depth changes by that edge's shift.", "With r²SCAN+rVV10, VASP also relaxed the states that are stable or nearly so in a larger supercell, of 114 atoms whose images lie 14.4 Å apart, and corrected them likewise. That changed their energies by −0.05 eV at +1, −0.05 eV at 0 and −0.05 eV at −1. The results include those changes, while the structures and any other state's energy are the first cell's. Counting from the valence-band top, the first cell alone gave (0/−1) shallow, about 0.093 eV from the valence-band top by a hydrogen-like model.", "The level (0/−1) is shallow: no deeper state of its hole was found by a search that began in PBEsol, and a hydrogen-like model with a calculated band mass of 0.84 free-electron masses binds it by roughly 0.093 eV.", "At a charge of −1, it has 6 Se at 2.57 Å, where W had 6 Se at 2.53 Å.", "With the Fermi level at the valence-band top, the formation energy is 0.55 eV at a charge of +1. By these runs that charge is never stable, and in a larger cell the defect may not keep it.", "With the Fermi level less than 1.10 eV below the conduction-band bottom its energy is below zero, so it would form until it had pushed the Fermi level back."]}, "run_times": {"this_property": ["Our DFT code, r²SCAN single point, 2 runs (6 atoms): 4 s (363 k-points) and 6 s (98 k-points) on 4 vCPUs.", "Our DFT code, r²SCAN single point with band energies, 3 runs (6 atoms): from 4 s (98 k-points, bands at 27 k-points) to 15 s (243 k-points, bands at 4 k-points) on 4 vCPUs, summing to 28 s.", "Our DFT code, HSE06 single point with band energies (6 atoms, 128 k-points, bands at 3 k-points): 21 s on 16 vCPUs (AMD EPYC).", "Our DFT code, r²SCAN DFPT Γ-point phonons, permittivity and Born charges with their ground state (6 atoms, 128 k-points, 128-point k-mesh for the density and further k-points of its own for the field's response): 44 s on 4 vCPUs (AMD EPYC 9R45).", "pydefect, finite-size charge corrections, 12 runs: 2 s each on 4 vCPUs (Intel Xeon), summing to 24 s.", "Its runs, timed or not, include those on the perfect crystal, and any on an element, but not those behind its hull of competing phases."]}}